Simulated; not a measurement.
{"material": "amorphous Zr₅₇Al₂₇Y₁₆ oxynitride with 10% N", "nominal_atomic_percent": {"Al": 10.0, "N": 6.3, "O": 56.67, "Y": 5.93, "Zr": 21.11}, "how_its_cells_were_made": "The learned potential PET-MAD-S 1.6 cooled 6 melts of about 101 atoms (starting temperature 3300 to 4100 K) at 72 to 91 K/ps, with its pressure corrected to DFT's, to 45% of their starting temperature, and then to 300 K in a few ps. VASP, in r²SCAN+rVV10 without spin, then relaxed each glass's atoms and volume at 0 K. Springs kept the hot anions from pairing. So fast a quench leaves more disorder than a real glass has, and the composition may really crystallise or unmix.", "cell": "Number 2 of 6. One cell's values scatter about the glass's.", "atoms_in_the_cell": {"Al": 10, "N": 6, "O": 57, "Y": 6, "Zr": 21}, "structure": {"method": "A learned potential's quench, last relaxed in r²SCAN+rVV10 by our DFT code.", "cubic_cell_side_angstrom": 10.709, "positions_angstrom": {"Al": [[4.68, 6.16, 4.79], [4.74, 6.8, 1.24], [10.63, 8.87, 6.87], [4.84, 9.99, 0.92], [3.15, 0.2, 9.21], [6.53, 4.46, 2.72], [10.05, 9.75, 3.45], [0.56, 0.95, 7.77], [9.23, 4.76, 1.43], [2.48, 0.54, 2.31]], "N": [[5.9, 9.2, 5.06], [5.64, 6.64, 6.34], [7.28, 0.81, 7.63], [3.09, 4.94, 7.68], [0.1, 2.2, 9.19], [0.8, 0.27, 3.47]], "O": [[6.22, 8.73, 7.85], [8.72, 9.34, 2.21], [1.38, 6.07, 3.11], [3.36, 1.98, 9.29], [8.18, 7.38, 4.44], [8.65, 3.79, 7.33], [4.09, 10.48, 7.79], [9.82, 1.55, 6.79], [6.45, 1.33, 4.6], [3.3, 7.65, 8.06], [8.98, 4.87, 4.97], [8.38, 6.57, 7.07], [0.44, 9.43, 0.49], [9.29, 6.35, 2.19], [5.32, 3.29, 0.11], [6.22, 4.94, 4.37], [9.15, 2.27, 4.45], [0.29, 7.71, 5.6], [3.75, 4.57, 4.86], [7.55, 2.78, 10.05], [4.92, 6.06, 10.24], [8.56, 8.13, 10.06], [3.26, 1.54, 3.61], [1.01, 2.75, 4.53], [0.38, 6.69, 10.69], [2.91, 7.03, 0.98], [1.47, 1.62, 1.26], [4.52, 6.96, 3.18], [0.16, 8.24, 3.06], [6.51, 5.05, 8.44], [3.15, 7.13, 5.45], [6.21, 0.0, 10.44], [0.84, 10.34, 6.55], [9.04, 0.26, 9.66], [9.33, 1.3, 1.46], [1.41, 10.61, 9.06], [2.14, 4.16, 10.41], [8.73, 5.17, 10.49], [6.01, 3.35, 6.46], [8.94, 9.97, 4.83], [3.47, 9.75, 2.5], [6.24, 5.75, 1.59], [2.96, 4.2, 2.1], [4.12, 1.53, 5.85], [0.61, 7.73, 8.12], [0.8, 5.17, 5.36], [3.54, 9.68, 10.38], [8.95, 9.17, 7.37], [5.56, 2.99, 2.72], [5.55, 8.34, 1.08], [0.39, 4.9, 7.82], [3.2, 9.81, 5.15], [4.01, 0.99, 1.14], [6.02, 10.5, 2.4], [7.92, 3.74, 1.95], [0.05, 4.03, 1.98], [1.67, 2.12, 6.96]], "Y": [[9.57, 6.34, 8.85], [6.91, 1.65, 1.23], [2.44, 8.12, 3.55], [5.23, 1.75, 7.8], [1.94, 8.31, 9.94], [6.81, 8.39, 2.9]], "Zr": [[2.06, 0.88, 5.29], [2.07, 4.33, 3.91], [5.08, 2.95, 4.71], [7.22, 5.05, 6.32], [0.04, 0.73, 10.67], [1.79, 3.53, 8.53], [10.16, 3.59, 5.96], [1.77, 6.38, 6.9], [8.14, 0.86, 5.66], [10.06, 6.54, 4.19], [8.7, 2.12, 8.62], [1.6, 5.51, 1.1], [3.52, 2.81, 0.65], [7.45, 9.8, 9.11], [10.45, 2.07, 2.89], [7.51, 8.22, 6.21], [6.67, 4.73, 10.4], [4.69, 6.06, 8.23], [9.72, 8.08, 1.0], [4.42, 8.79, 6.63], [4.9, 10.69, 4.09]]}}, "density": {"method": "The volume that VASP's r²SCAN+rVV10 gave after the learned potential's quench.", "known_error": "It was 4% from the measured density (root mean square) in 45 oxide glasses and dense films.", "g_per_cm3": 5.02}, "thermal_conductivity": {"method": "Calculated by the harmonic theory of Allen and Feldman, in r²SCAN+rVV10 without spin, by our plane-wave PAW DFT code. That relaxed the cell's atoms again at its volume, to 0.003 eV/Å, and found its force constants by perturbation theory, at 500 eV and Γ. They were interpolated to 4×4×4 wavevectors, with the long-ranged forces of the Born charges. A mode's diffusivity sums its couplings to the others by the heat flux, and we gave that sum's delta function a Gaussian's standard deviation of 1.2 meV, which is four spacings of the lower half of the modes. The modes have Bose–Einstein statistics, and the structure is frozen at every temperature. Anharmonicity, the long free paths of sound waves, any electrons' heat and a film's interfaces are left out.", "known_error": "It usually reads low, and it failed its check on films. For about 55 bulk oxide glasses at room temperature, it gave a median 0.8 of the measured value, and 0.65 to 1.1 for eight in ten. About a quarter of those were measured as diffusivities, which we multiplied by our own heat capacities. For 19 oxide and nitride films the median was 0.8 too, but that range was 0.5 to 1.6, and it predicted the changes between one laboratory's films no better than assuming none. In–Zn and In–Ga–Zn oxides read 0.45 to 0.75, and no oxide of Hf or Zr could be checked. Other temperatures are nearly unchecked, and the cold values can be much lower still, as Si₃N₄'s was at 100 K.", "at_300_k_w_per_m_k": 1.04, "along_x_y_and_z_at_300_k_w_per_m_k": [1.01, 0.983, 1.13], "by_temperature_w_per_m_k": {"100 K": 0.497, "150 K": 0.705, "200 K": 0.856, "250 K": 0.963, "300 K": 1.04, "400 K": 1.14, "500 K": 1.19, "600 K": 1.22}}, "dielectric_response": {"method": "Perturbation theory in r²SCAN+rVV10 by our DFT code, on a shifted 2×2×2 mesh, with the ions' part from the harmonic modes at Γ. One soft mode can dominate that part in a cell.", "known_error": "These weren't themselves checked against measurements. In 356 oxide cells both constants were a median 2% above those of a method in VASP, whose static constant erred by about 25% against measured oxides. That one was 1.6 to 1.8 times too high for five of nine films with much La or Zr, and only 0.4 to 0.6 of the four highest measured constants, those of Nb₂O₅, SrTa₂O₆, LaLuO₃ and a bismuth borate.", "electronic_dielectric_constant": 4.46, "static_dielectric_constant": 21.1, "mean_born_charges_e": {"Al": 2.94, "N": -3.05, "O": -2.44, "Y": 3.96, "Zr": 4.96}}, "run_times": ["r²SCAN+rVV10 relaxation, perturbation theory with a field and Allen–Feldman sums in our DFT code (100 atoms): 487 s on 16 vCPUs (AMD EPYC)."]}